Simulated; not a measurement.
{"formula": "Mg3InTe4", "space_group": "I-42m", "property": "electric field gradients and quadrupole couplings", "method": {"name": "r²SCAN+rVV10", "program": "dft", "known_error": "In our tests on 74 crystals, 83 quadrupole couplings of various elements lay typically 10% from the measured ones, and within 25% four times in five, though small ones can be far off."}, "notes": ["The gradients are for atoms at rest. Vzz is the tensor's principal value of largest size. A coupling is the size of eQVzz/h, for the isotope's tabulated quadrupole moment Q (Stone, IAEA, INDC(NDS)-0833, 2021). A site's number counts its element's sites in the structure's order.", "Spin–orbit coupling is left out, which can move the gradients at and beside In and Te. In our tests it moved some heavy elements' by next to nothing, and Bi's in Bi₂Se₃ by over half."], "caution": "Some of these results are doubtful; see the notes after them.", "structure": {"cell": {"a": 6.556, "c": 13.102}, "sites": [["Mg", "2a", 0, 0, 0], ["Mg", "4d", 0, 0.5, 0.25], ["In", "2b", 0, 0, 0.5], ["Te", "8i", 0.2351, 0.2351, 0.1307]], "relaxed_in": "r²SCAN+rVV10", "starting_structure": "a calculated one from the Alexandria database"}, "values": {"sites": {"Mg1": {"Vzz_1e21_V_per_m2": -0.51, "asymmetry": 0.0, "isotope": "25Mg", "quadrupole_coupling_size_MHz": 2.46, "highest_NQR_line_MHz": 0.739}, "Mg2": {"Vzz_1e21_V_per_m2": 0.22, "asymmetry": 0.0, "isotope": "25Mg", "quadrupole_coupling_size_MHz": 1.08, "highest_NQR_line_MHz": 0.323}, "In": {"Vzz_1e21_V_per_m2": -0.13, "asymmetry": 0.0, "Vzz_axis": "along c", "isotope": "115In", "quadrupole_coupling_size_MHz": 2.47, "highest_NQR_line_MHz": 0.412}, "Te": {"Vzz_1e21_V_per_m2": 12.5, "asymmetry": 0.2}}}, "ground_state": {"method": "r²SCAN+rVV10", "program": "dft", "energy_above_hull_meV_per_atom": 115, "magnetic_order": "none"}, "notes_on_the_results": {"notes": ["At In, a coarser mesh of k-points changes the gradient by 9%.", "By Löwdin's projections, In's p orbital along the axis of Vzz holds 0.50 electrons, and the two across it 0.49 each on average. These counts move charge from anions to cations, so they compare only between sites with like neighbours, and to about 0.03 electron. In our tests an imbalance of under 0.2 electron followed the gradient poorly.", "At Mg1, Mg2 and Te, a coarser mesh of k-points may change the gradient by up to a quarter, or by 0.04 × 10²¹ V/m² where it is small."]}, "run_times": {"this_property": ["r²SCAN+rVV10 single point with electric field gradients, 2 runs (8 atoms): 27 s (800 k-points) and 44 s (1,600 k-points) on 16 vCPUs (Intel Xeon).", "r²SCAN+rVV10 single point (8 atoms, 392 k-points): 34 s on 4 vCPUs (AMD EPYC).", "Together these used 21 vCPU-minutes."]}}